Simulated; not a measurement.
{"formula": "Cs3Ac3ThSe8", "space_group": "R-3m", "property": "electric field gradients and quadrupole couplings", "method": {"name": "r²SCAN+rVV10", "program": "dft", "known_error": "In our tests on 74 crystals, 83 quadrupole couplings of various elements lay typically 10% from the measured ones, and within 25% four times in five, though small ones can be far off."}, "notes": ["The gradients are for atoms at rest. Vzz is the tensor's principal value of largest size. A coupling is the size of eQVzz/h, for the isotope's tabulated quadrupole moment Q (Stone, IAEA, INDC(NDS)-0833, 2021). A site's number counts its element's sites in the structure's order.", "Spin–orbit coupling is left out, which can move the gradients at and beside Th. In our tests it moved some heavy elements' by next to nothing, and Bi's in Bi₂Se₃ by over half.", "We haven't compared a gradient at Ac and Th with measurement, so the known error doesn't cover it.", "The remaining notes are on the crystal's structure and ground state.", "The gap in r²SCAN+rVV10 is typically 20 to 30% too narrow, by our tests."], "values": {"sites": {"Cs": {"Vzz_1e21_V_per_m2": -9.27, "asymmetry": 0.26, "Vzz_axis": "along c", "isotope": "133Cs", "quadrupole_coupling_size_MHz": 0.769, "highest_NQR_line_MHz": 0.164}, "Ac": {"Vzz_1e21_V_per_m2": 14.7, "asymmetry": 0.21}, "Th": {"Vzz_1e21_V_per_m2": 11.6, "asymmetry": 0.0, "isotope": "229Th", "quadrupole_coupling_size_MHz": 873, "highest_NQR_line_MHz": 262}, "Se1": {"Vzz_1e21_V_per_m2": 1.78, "asymmetry": 0.0}, "Se2": {"Vzz_1e21_V_per_m2": 1.1, "asymmetry": 0.29}}}, "structure": {"cell": {"a": 9.047, "c": 25.312}, "sites": [["Cs", "9d", 0.5, 0, 0.5], ["Ac", "9e", 0.5, 0, 0], ["Th", "3a", 0, 0, 0], ["Se", "6c", 0, 0, 0.2673], ["Se", "18h", 0.1574, 0.8426, 0.063]], "relaxed_in": "r²SCAN+rVV10", "starting_structure": "a calculated one from the Alexandria database"}, "ground_state": {"method": "r²SCAN+rVV10", "program": "dft", "energy_above_hull_meV_per_atom": 33, "magnetic_order": "none"}, "run_times": {"this_property": ["r²SCAN+rVV10 single point with electric field gradients (15 atoms, 4×4×4 k-mesh): 70 s on 4 vCPUs (Intel Xeon)."]}}